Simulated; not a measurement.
{"formula": "Pt3Cu2", "space_group": "R-3m", "property": "Bader charges", "method": {"name": "r²SCAN, with Bader's analysis of the density", "program": "our DFT code", "known_error": "In our tests on over 100 crystals, our DFT code's and VASP's mean charges of an element differed by 0.01 e in the median, and by about 0.3 e at most, in perchlorates, where our DFT code's match a calculation with all the electrons."}, "notes": ["Sites are numbered by element in the order of the structure's list, and are given only where an element's atoms differ by 0.05 e or more.", "A Bader charge is not an oxidation state: in a salt it's usually smaller, and in an alloy it also counts how the atoms share the space.", "Our own script averages the atoms' charges, and gives any maximum of the density on a bond between two like atoms of a non-metal or metalloid to those atoms.", "Electrons between the atoms, as in an electride, count as an atom's unless the density has a maximum there.", "The values leave out spin–orbit coupling."], "values": {"mean_charges_e": {"Pt": -0.24, "Cu": 0.35}, "charges_of_unlike_sites_e": {"Pt1": -0.33, "Pt2": -0.19}, "mean_basin_volumes_Å3": {"Pt": 16.1, "Cu": 10.8}}, "structure": {"cell": {"a": 2.72, "c": 32.683}, "sites": [["Pt", "3a", 0, 0, 0], ["Pt", "6c", 0, 0, 0.2038], ["Cu", "6c", 0, 0, 0.3984]], "relaxed_in": "r²SCAN", "starting_structure": "a calculated one from the Alexandria database"}, "ground_state": {"method": "r²SCAN", "program": "our DFT code", "energy_above_hull_meV_per_atom": 19, "magnetic_order": "none"}, "run_times": {"this_property": ["Our DFT code, r²SCAN single point with Bader charges (5 atoms, 1,568 k-points): 17 s on 4 vCPUs (AMD EPYC)."]}}